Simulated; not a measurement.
{"formula": "BeCdSn2P4", "space_group": "I-4", "property": "band gap", "method": {"name": "HSE06, without phonons or spin–orbit coupling, but for the values that name the coupling", "program": "dft", "known_error": "In our tests on 150 semiconductors to which it gave 1 to 4 eV, HSE06 missed the measured gap by 0.3 eV on average, and was up to about 1 eV too narrow in ionic ones."}, "notes": ["The change that spin–orbit coupling makes to the gap is from HSE06 made self-consistent with it."], "structure": {"cell": {"a": 5.638, "c": 11.346}, "sites": [["Be", "2a", 0, 0, 0], ["Cd", "2c", 0, 0.5, 0.25], ["Sn", "2b", 0, 0, 0.5], ["Sn", "2d", 0, 0.5, 0.75], ["P", "8g", 0.2232, 0.2278, 0.8858]], "relaxed_in": "r²SCAN", "starting_structure": "a calculated one from the Open Quantum Materials Database"}, "values": {"band_gap_eV": 1.59, "gap_type": "direct", "valence_top_at": "Γ", "conduction_bottom_at": "Γ", "least_direct_gap_eV": 1.59, "band_gap_with_spin_orbit_eV": 1.55, "least_direct_gap_with_spin_orbit_eV": 1.55}, "ground_state": {"method": "r²SCAN", "program": "dft", "energy_above_hull_meV_per_atom": 28, "band_gap_eV": 1.17, "band_gap_with_spin_orbit_eV": 1.14, "magnetic_order": "none"}, "run_times": {"this_property": ["HSE06 single point with band energies, 2 runs (8 atoms): 11 s (3×3×3 k-mesh, bands at 1 k-point) and 54 s (75 k-points, bands at 3 k-points) on 16 vCPUs.", "HSE06+SOC single point with band energies (8 atoms, 3×3×3 k-mesh, bands at 1 k-point): 46 s on 16 vCPUs (AMD EPYC).", "Together these used 30 vCPU-minutes."]}}